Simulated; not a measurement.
{"formula": "La2N", "space_group": "R-3m", "property": "one free layer's structure and bands, and the energy to peel it off the crystal", "method": {"name": "r²SCAN+rVV10", "program": "dft", "known_error": "Layers with moments or a Hubbard U are all but untested against measurement, and in our tests of r²SCAN+rVV10 on others its exfoliation energies lay within the wide scatter of measurements for three crystals and 35% under the one measurement for a fourth, and of gapless layers only graphene has been compared, whose work function it put 0.3 eV too low."}, "notes": ["Energies are for each Å² that the layer has in the crystal.", "The layer's values leave out spin–orbit coupling.", "r²SCAN can give a metal moments that the real one lacks, so the layer's may be false, and so may the bands that it has with them.", "The crystal's spins or orbitals distort it. The bulk structure given here averages that out, but the layer keeps it, and its strain and contacts are counted from the distorted crystal.", "The layer was relaxed with about 14 Å of vacuum between its images, keeping its symmetry, and wasn't tested for distortions or unstable vibrations. Its cell is converged to about 0.3% by its stress, with any steps made between relaxations in fixed cells.", "The space group and the ground state are the bulk crystal's, as are the sizes of the errors in the later notes, though their warnings about the method hold for the layer too.", "The remaining notes are on the crystal's structure and ground state.", "r²SCAN+rVV10 can give a metal moments that are too large, or that the real one lacks, and can choose the wrong order."], "caution": "Some of these results are doubtful; see the notes after them.", "values": {"exfoliation_energy_meV_per_Å2": 86.6, "exfoliation_energy_meV_per_atom": 346, "layer_band_gap_eV": 0.0, "layer_states_at_fermi_level_per_eV_per_atom": 0.51, "layer_work_function_eV": 3.38, "layer_magnetic_order": "antiferromagnetic", "layer_thickness_between_outermost_nuclei_Å": 2.81, "layer_strain_when_freed_percent": -1.9, "layer_spacing_in_the_crystal_Å": 6.54, "shortest_contact_between_layers_Å": 4.29}, "structure": {"free_layer": {"layer_group_in_its_standard_setting": "p-3m1", "cell": {"a": 3.646, "b": 3.646, "gamma": 120.0}, "columns": ["element", "x", "y", "height_Å", "moment_within_its_sphere_μB"], "atoms": [["La", 0.3333, 0.6667, -1.405, 0.14], ["La", 0.6667, 0.3333, 1.405, -0.14], ["N", 0.0, 0.0, 0.0, 0.0]], "relaxed_in": "r²SCAN+rVV10"}, "bulk_crystal": {"cell": {"a": 3.718, "c": 19.615}, "sites": [["La", "6c", 0, 0, 0.2614], ["N", "3a", 0, 0, 0]], "relaxed_in": "r²SCAN+rVV10", "starting_structure": "a calculated one from the Alexandria database"}}, "ground_state": {"method": "r²SCAN+rVV10", "program": "dft", "energy_above_hull_meV_per_atom": 27, "magnetic_order": "ferromagnetic"}, "notes_on_the_results": {"notes": ["Those differ slightly, which adds to the error of any difference between the runs, and can by itself fail a check.", "The free layer keeps the order of spins that it has within the crystal, though the crystal as a whole is ferromagnetic, and no other was tried.", "The shortest contact between the crystal's layers is La–La, which may be partly a chemical bond, unlike those in the van der Waals crystals of our tests.", "The remaining notes are on the crystal's structure and ground state.", "A distortion to a lower symmetry shifts atoms by up to 0.03 Å, which is averaged out in the structure that is given."]}, "run_times": {"this_property": ["r²SCAN+rVV10 single point, 3 runs (3 atoms, 2,250 k-points, spin-polarised): 84 s to 2.6 min each on 4 vCPUs (AMD EPYC), summing to 6.6 min.", "r²SCAN+rVV10 single point (3 atoms, 2,250 k-points, spin-polarised): 76 s on 16 vCPUs (AMD EPYC).", "r²SCAN+rVV10 single point, 3 runs (3 atoms, 225 k-points, spin-polarised, cell with vacuum): 84 s to 3.0 min each on 4 vCPUs (AMD EPYC), summing to 6.5 min.", "r²SCAN+rVV10 relaxation in a fixed cell, 2 runs (3 atoms, 225 k-points, spin-polarised, cell with vacuum, 4 steps): 12 to 14 s each on 16 vCPUs (AMD EPYC).", "r²SCAN+rVV10 relaxation in a fixed cell, 2 runs (3 atoms, 225 k-points, spin-polarised, cell with vacuum): 74 s (3 steps) and 1.7 min (4 steps) on 16 vCPUs (AMD EPYC).", "r²SCAN+rVV10 relaxation in a fixed cell, with its SCF unconverged (3 atoms, 225 k-points, spin-polarised, cell with vacuum): 67 s on 16 vCPUs (AMD EPYC).", "r²SCAN+rVV10 single point with band energies (3 atoms, 225 k-points, bands at 138 k-points, spin-polarised, cell with vacuum): 65 s on 16 vCPUs (AMD EPYC).", "Together these used 2.7 vCPU-hours."]}}